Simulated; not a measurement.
{"formula": "FeTh2S5", "space_group": "C2/c", "property": "refractive index and optical absorption", "method": {"name": "r²SCAN by independent particles, moved to HSE06's gap, without excitons, local fields, phonons or spin–orbit coupling", "program": "dft", "known_error": "We have no test on magnets, and in our tests on 54 other crystals with direct gaps over 1.2 eV, it missed the refractive index measured below the gap by 3% on average."}, "notes": ["HSE06 can open a false gap in a magnetic chalcogenide, pnictide or intermetallic compound of V, Cr, Fe, Co or Ni that is really a metal, or make a real gap far too wide: in one of our tests three times the measured one.", "The onsets share the error of HSE06's gap. In our tests on 44 magnetic insulators of 3d metals, HSE06 missed the measured gap, mostly an edge of absorption, by 0.7 eV on average, and was usually too wide.", "Coordinates of k are in the reciprocal axes of the conventional cell.", "The remaining notes are on the crystal's structure and ground state.", "r²SCAN can choose the wrong magnetic order, or give one to a crystal that really has none."], "caution": "Some of these results are doubtful; see the notes after them.", "values": {"refractive_index_at_long_wavelengths": 2.67, "electronic_permittivity": 7.12, "refractive_index_at_589_nm": 2.83, "refractive_index_at_589_nm_by_polarisation": {"along b": 2.78, "at 34° from a": 2.82, "at 41° from c": 2.89}, "birefringence_at_long_wavelengths": 0.081, "birefringence_at_589_nm": 0.109, "abbe_number": null, "onset_of_direct_absorption_at_1_per_μm_eV": 2.61, "onset_above_band_gap_eV": 0.08, "onset_of_direct_absorption_at_10_per_μm_eV": 3.34, "direct_absorption_at_589_nm_per_μm": 0, "efficiency_of_an_ideal_solar_cell_0.5_μm_thick_by_direct_absorption_percent": 9.1}, "structure": {"cell": {"a": 15.027, "b": 6.45, "c": 7.192, "beta": 97.11}, "sites": [["Fe", "4c", 0.25, 0.25, 0], ["Th", "8f", 0.1066, 0.2221, 0.5776], ["S", "4e", 0, 0.0734, 0.25], ["S", "8f", 0.0914, 0.3729, 0.9331], ["S", "8f", 0.2211, 0.0733, 0.3103]], "relaxed_in": "r²SCAN", "starting_structure": "a calculated one from the Materials Project"}, "ground_state": {"method": "r²SCAN", "program": "dft", "energy_above_hull_meV_per_atom": 20, "magnetic_order": "antiferromagnetic"}, "notes_on_the_results": {"notes": ["Every transition is moved up by 1.63 eV, which makes the least direct gap 2.59 eV, as in HSE06. The band gap in HSE06 is 2.53 eV, and without phonons nothing is absorbed between the two.", "The transition across r²SCAN's least direct gap, at a point near k = (0.63, 0.17, 0.36), is weak: its Kane energy 2|p|²/m is 0.01 eV, as a mean over polarisations. No transition at that point up to 3.0 eV higher has a mean Kane energy of 1 eV.", "The polarisations' onsets lie close together: their spread, from where one reaches 1 per μm to where all do, is 0.05 eV.", "Up to 10 eV, the mean ε₂, smoothed, has peaks of 0.56 at 2.8 eV and 9.9 at 6.0 eV.", "The mean index rises by 0.1899 from 656 to 486 nm, for an Abbe number of 9.7, which doesn't count, since the crystal absorbs at or near those wavelengths.", "Sunlight (AM1.5G) offers 5.8 mA/cm² above the band gap of 2.53 eV, of which a film 500 nm thick on a mirror, with no reflection at its front, absorbs 4.5 by direct transitions. With only the radiative loss of a perfect absorber with that gap, a film's efficiency would be 9.1%. That is as uncertain as the absorption near the edge.", "The shift exceeds the gap that it corrects, so the strength of the absorption near the edge is uncertain. Where that absorption is strong, the index is uncertain too, even at long wavelengths. In a magnet one shift for all transitions is crude, and those within an ion's own shell, which colour many such crystals, are missing.", "The remaining notes are on the crystal's structure and ground state.", "Without a U, the gap in r²SCAN of a compound with moments on an open d shell can be several times too narrow."]}, "run_times": {"this_property": ["HSE06 single point with band energies (16 atoms, 30 k-points, bands at 8 k-points, spin-polarised): 1.9 min on 16 vCPUs (AMD EPYC).", "r²SCAN single point with independent-particle optics, 2 runs (16 atoms, 120 k-points, spin-polarised): 87 s (1 k-point for the optics, 82 empty bands) and 27 min (124 empty bands) on 16 vCPUs (AMD EPYC).", "Together these used 8.1 vCPU-hours."]}}